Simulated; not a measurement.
{"formula": "LuNiC2", "space_group": "Amm2", "property": "relaxed structure and ground state", "method": {"name": "PBE", "program": "dft", "in_general": "The crystal is relaxed with density functional theory in a plane-wave PAW code, using PBE, a GGA functional, with spin. DFT starts from a learned potential's guess (PET-MAD or PET-OMat) where that lies near the starting structure, and from the starting structure too where the guess goes far. A few collinear magnetic orders are tried wherever a moment survives, and the relaxation keeps the starting symmetry unless such an order lowers it. All this is at 0 K, for perfectly ordered crystals, without zero-point energy, spin–orbit coupling, a Hubbard U or long-range dispersion forces."}, "values": {"volume_Å3_per_atom": 11.63, "density_g_per_cm3": 9.2, "formation_energy_eV_per_atom": -0.306, "band_gap_eV": 0.0, "magnetic_order": "none"}, "structure": {"cell": {"a": 3.478, "b": 4.492, "c": 5.954}, "sites": [["Lu", "2a", 0, 0, 0], ["Ni", "2b", 0.5, 0, 0.3891], ["C", "4e", 0.5, 0.1532, 0.7002]], "relaxed_in": "PBE", "starting_structure": "a calculated one from the Materials Project", "before_relaxation": {"space_group": "Amm2", "cell": {"a": 3.448, "b": 4.457, "c": 5.914}, "sites": [["Lu", "2a", 0, 0, 0], ["Ni", "2b", 0.5, 0, 0.3907], ["C", "4e", 0.5, 0.1541, 0.7007]]}}, "notes_on_the_results": {"notes": ["Relaxed LuNiC₂: space group Amm2, 4 atoms in the primitive cell, 11.63 Å³ per atom, 9.20 g/cm³", "Neighbours: Lu has 8 C (4 at 2.59 and 4 at 2.62 Å) and 6 Ni (2 at 2.90 and 4 at 2.92 Å). Ni has 4 C (2 at 1.92 and 2 at 1.98 Å) and 6 Lu (2 at 2.90 and 4 at 2.92 Å). C has 1 C at 1.38 Å, 2 Ni at 1.92 and 1.98 Å and 4 Lu (2 at 2.59 and 2 at 2.62 Å). The shortest Lu–Lu distance is 3.48 Å and Ni–Ni 3.48 Å.", "Formation energy: −0.306 eV per atom, from hcp Lu (space group P6_3/mmc), ferromagnetic fcc Ni (space group Fm-3m) and graphite (space group P6_3/mmc).", "Magnetism: no moments. No lower state came from starting with parallel spins.", "Band gap (PBE): none, so it is a metal. The density of states at the Fermi level, averaged over about 0.1 eV, is 0.26 per eV per atom."]}, "run_times": {"this_calculation": ["PBE single point, 4 runs (4 atoms): from 4 s (640 k-points, light settings) to 9 s (640 k-points, spin-polarised, light settings) on 4 vCPUs, summing to 27 s.", "PBE relaxation (4 atoms, 900 k-points, 6 steps): 25 s on 4 vCPUs (Intel Xeon).", "PBE relaxation (4 atoms, 4,500 k-points, 5 steps): 13 s on 16 vCPUs (AMD EPYC).", "PBE single point with band energies (4 atoms, 972 k-points, bands at 726 k-points): 19 s on 4 vCPUs (Intel Xeon).", "Together these used 8.2 vCPU-minutes."]}}